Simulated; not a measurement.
{"formula": "Cu3VS4", "space_group": "P-43m", "property": "relaxed structure and ground state", "method": {"name": "B3LYP", "program": "dft", "in_general": "The crystal is relaxed with density functional theory in a plane-wave PAW code, using B3LYP, a hybrid functional that was fitted to molecules, with a fifth of exact exchange, with spin. DFT starts from a learned potential's guess (PET-MAD or PET-OMat) where that lies near the starting structure, and from the starting structure too where the guess goes far. A few collinear magnetic orders are tried wherever a moment survives, and the relaxation keeps the starting symmetry unless such an order lowers it. All this is at 0 K, for perfectly ordered crystals, without zero-point energy, spin–orbit coupling, a Hubbard U or long-range dispersion forces. Here r²SCAN relaxes each crystal first and searches its magnetic orders. B3LYP then relaxes it again on a coarser k-mesh, and its energy is corrected to the usual mesh by the change that r²SCAN shows between the two. In HSE06, where we tested it, that leaves an error of about 2 meV per atom in an insulator, and up to 20 in a metal. Where both functionals give a crystal no moments and a gap of over 0.15 eV, and r²SCAN shows that the coarser mesh displaces its structure, that is corrected in the same way."}, "values": {"volume_Å3_per_atom": 21.57, "density_g_per_cm3": 3.56, "band_gap_eV": 2.38, "least_direct_gap_eV": 2.66, "magnetic_order": "none"}, "structure": {"cell": {"a": 5.567}, "sites": [["Cu", "3c", 0, 0.5, 0.5], ["V", "1b", 0.5, 0.5, 0.5], ["S", "4e", 0.2721, 0.2721, 0.2721]], "relaxed_in": "B3LYP", "starting_structure": "a measured one from the Crystallography Open Database", "before_relaxation": {"space_group": "P-43m", "cell": {"a": 5.391}, "sites": [["Cu", "3c", 0, 0.5, 0.5], ["V", "1b", 0.5, 0.5, 0.5], ["S", "4e", 0.2628, 0.2628, 0.2628]]}}, "measured": ["Measured at an unlisted temperature: a = 5.391 Å (Trojer, American Mineralogist 51, 890, 1966; COD 9000142). The relaxed volume is 10.1% larger. In the measured cell, the relaxed fractional coordinates put every atom within 0.09 Å of its measured place."], "notes_on_the_results": {"notes": ["Relaxed Cu₃VS₄: space group P-43m, 8 atoms in the primitive cell, 21.57 Å³ per atom, 3.56 g/cm³", "Neighbours: Cu has 4 S at 2.35 Å and 2 V at 2.78 Å [CuS₄ tetrahedron, angles 100 to 115°]. V has 4 S at 2.20 Å and 6 Cu at 2.78 Å [VS₄ tetrahedron]. S has 1 V at 2.20 Å and 3 Cu at 2.35 Å. The shortest Cu–Cu distance is 3.94 Å.", "Formation energy: −0.773 eV per atom, from fcc Cu (space group Fm-3m), bcc V (space group Im-3m) and orthorhombic S₈ (space group Fddd).", "Magnetism: no moments.", "r²SCAN had relaxed the crystal to 19.43 Å³ per atom.", "Band gap (B3LYP): 2.38 eV, indirect, from R to X. The least direct gap is 2.66 eV, at M. On this structure r²SCAN's gap is 1.12 eV, and its least direct gap is 1.37 eV."]}, "run_times": {"this_calculation": ["r²SCAN single point, 4 runs (8 atoms): from 2 s (32 k-points) to 9 s (54 k-points, spin-polarised) on 4 vCPUs, summing to 24 s.", "r²SCAN relaxation (8 atoms, 54 k-points, 4 steps): 9 s on 4 vCPUs (AMD EPYC).", "B3LYP relaxation (8 atoms, 32 k-points, 5 steps): 91 s on 16 vCPUs (AMD EPYC).", "r²SCAN single point with band energies, 3 runs (8 atoms, 54 k-points): from 5 s (bands at 7 k-points) to 9 s (bands at 36 k-points) on 4 vCPUs (AMD EPYC), summing to 22 s.", "B3LYP single point with band energies (8 atoms, 5×5×5 k-mesh, bands at 3 k-points): 44 s on 16 vCPUs (AMD EPYC).", "Together these used 40 vCPU-minutes."]}}